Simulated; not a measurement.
{"material": "amorphous As₂₈Ga₁₂Ge₁₁Se₄₉", "family": "selector and phase-change alloys", "design": {"base": "Se", "second": "Ge", "second_percent": 11, "third": "As", "third_percent": 28, "fourth": "Ga", "fourth_percent": 12}, "nominal_atomic_percent": {"As": 28.0, "Ga": 12.0, "Ge": 11.0, "Se": 49.0}, "method": "A learned potential (a NEP) cooled 6 melts of about 100 atoms (starting temperature 1200 K) at 0.7 K/ps, under 0.3 GPa, and another, PET-MAD, annealed them. r²SCAN+rVV10 then relaxed each glass's atoms and volume at 0 K. The melts were cooled under a load, which was chosen to bring six trial glasses near their measured densities. So fast a quench leaves more disorder than a real glass has, and the composition may really crystallise or unmix. The cells were relaxed in r²SCAN+rVV10 at one k-point, without spin, first by VASP and then more tightly by our DFT code, which moved a cell's atoms by up to 0.18 Å. The density, the neighbours, the spectrum and HSE06's levels are our DFT code's, of the cells as it left them. The moduli, the formation energy and any dielectric constant are VASP's, of the cells as VASP had left them. A cell counts as relaxed if no force is over 0.15 eV/Å. A learned potential proposes how the ions follow a strain or a field, and directions in which it slides are pinned. That can leave one cell's modulus a fifth too high. The moduli are Voigt's averages, an upper bound. Neighbours are counted within 0.4 Å of the sum of their covalent radii but not across four-membered rings, and their means are over the atoms. The mean bond length averages each kind of bond's median. The formation energy is from the elements' crystals and molecules, whose runs had their own cutoff and k-meshes, with no correction. The electrons' responses are plain r²SCAN's. The spectrum is our DFT code's, of independent electrons on a 2×2×2 mesh, with the empty bands raised by HSE06's shift. Tauc's line is fitted where α is 100,000 to 400,000 per cm. The index is at 1550 nm, from that spectrum alone. The index leaves out the defects' absorption, below the Tauc gap or under 0.25 eV in r²SCAN. From that cut up to the foot of the range of Tauc's fit, or to 0.2 eV above the cut if that is higher, ε₂ is capped by a curve of Tauc's form, (1 − cut/E)², which is scaled to meet the spectrum there, so that ε₂ falls to zero with no step. That shape is a choice. The index's standard error holds the cut and the cap still. A nearly gapless cell's index can be a fifth from the others'. The gap between a cell's HSE06 levels is left out where its gap at Γ in r²SCAN+rVV10 is under 0.25 eV, as such a cell may have a lower state with spin. In plain r²SCAN the mean gap of the cells whose HSE06 gaps are given is 0.67 eV at Γ, but 0.52 eV on the spectrum's mesh, so a gap at Γ can overstate a cell's band gap.", "check_against_measurements": {"summary": "Against measurements on chalcogenide films and glasses, this method's mean error, and its root-mean-square error in a change, were: density 3% low and 4% (32 cases, and 1 with no value); Young's modulus 14% low and 20% (32 cases); index 7% high and 11% (18 cases); dielectric constant κ 4% high and 24% (8 cases, and 2 with no value); Tauc gap 22% low and 29% (27 cases). Over amorphous materials of all sorts, they were 1% high and 2% for 50 bond lengths, and 1% high and 13% for 53 coordination numbers. Between like materials the Tauc gap did no better than predicting no change. There were too few cases to judge dielectric constant κ. No formation energy or thermal conductivity was compared. The check didn't have the cap on the spectrum, or our DFT code's relaxation, spectra and levels, so the errors with those are untested.", "properties": {"density": {"bar": "met", "least_change_taken_as_resolved": "10%"}, "Young's modulus": {"bar": "missed, with an error in a change of 20%, against a bar of 13% and 44% for predicting no change", "least_change_taken_as_resolved": "22%"}, "refractive index": {"bar": "missed, with an error in a change of 11%, against a bar of 3.5% and 22% for predicting no change", "least_change_taken_as_resolved": "13%"}, "mean bond length": {"bar": "missed, with an error in a change of 2.7% among films, against a bar of 2% and 22% for predicting no change", "least_change_taken_as_resolved": "4%"}, "mean coordination number": {"bar": "missed, with an error in a change of 13% (15% among films), against a bar of 10% and 69% for predicting no change", "least_change_taken_as_resolved": "17%"}}, "failed": {"Tauc gap, between like materials": "an error in a change of 29%, against a bar of 9% and 24% for predicting no change"}}, "density_g_per_cm3": {"mean": 4.66, "standard_error": 0.018, "cells": 6}, "youngs_modulus_gpa": null, "refractive_index": {"mean": 2.919, "standard_error": 0.018, "cells": 6}, "static_dielectric_constant": {"mean": 13.198, "standard_error": 0.359, "cells": 2}, "tauc_gap_ev": {"mean": 1.36, "standard_error": 0.042, "cells": 6}, "mean_coordination": {"mean": 2.863, "standard_error": 0.006, "cells": 6}, "mean_bond_length_angstrom": {"mean": 2.429, "standard_error": 0.002, "cells": 6}, "formation_energy_ev_per_atom": {"mean": -0.214, "standard_error": 0.003, "cells": 6}, "reuss_lower_bound_on_youngs_modulus_gpa": null, "neighbours": {"As": {"As": {"number": 1.583, "median_distance_angstrom": 2.498}, "Ga": {"number": 0.065, "median_distance_angstrom": 2.458}, "Ge": {"number": 0.298, "median_distance_angstrom": 2.484}, "Se": {"number": 1.131, "median_distance_angstrom": 2.421}}, "Ga": {"As": {"number": 0.153, "median_distance_angstrom": 2.458}, "Se": {"number": 3.833, "median_distance_angstrom": 2.416}}, "Ge": {"As": {"number": 0.758, "median_distance_angstrom": 2.484}, "Ge": {"number": 0.061, "median_distance_angstrom": 2.516}, "Se": {"number": 2.97, "median_distance_angstrom": 2.39}}, "Se": {"As": {"number": 0.646, "median_distance_angstrom": 2.421}, "Ga": {"number": 0.939, "median_distance_angstrom": 2.416}, "Ge": {"number": 0.667, "median_distance_angstrom": 2.39}}}, "spectrum": {"note": "Near and below the gap it includes the defect states that so fast a quench leaves. There one cell's transition can dominate, and so coarse a mesh can exaggerate it.", "photon_energy_ev": [0.4, 0.9, 1.4, 1.9, 2.4, 2.9, 3.4, 3.9, 4.4], "epsilon_2": [0.0, 1.677, 0.837, 2.248, 4.334, 6.6, 8.099, 9.36, 10.062]}, "each_cells_hse06_gap_between_levels_at_gamma_ev": [0.422, null, 0.987, 1.247, 1.636, 0.619], "hse06_shift_of_the_spectrum_ev": 0.435, "each_cells_refractive_index": [2.882, 2.914, 2.978, 2.964, 2.898, 2.875], "notes_on_the_results": {"why_null": "Values of youngs_modulus_gpa and reuss_lower_bound_on_youngs_modulus_gpa that aren't known to be sound are left out.", "remarks": ["Cell 1 gave no response to a field. As VASP had left it, its gap in r²SCAN is under 0.25 eV, which is too narrow for a finite field.", "Cell 2 gave no response to a field. As VASP had left it, its gap in r²SCAN is under 0.25 eV, which is too narrow for a finite field.", "HSE06's highest filled and lowest empty levels at Γ may be a defect's.", "HSE06's shift is how much further apart it puts the six levels on each side of the gap, on average, than r²SCAN does.", "Tauc's line is fitted to the cells' mean r²SCAN spectrum of independent electrons, raised by HSE06's shift, where α is 100,000 to 400,000 cm⁻¹.", "The cells that have a spectrum have a mean density of 4.660 g/cm³.", "The index depends on the place and the shape of its cut. With a linear ramp from 0.2 eV below the cut to 0.2 eV above it, in place of the cap, it would be 2.951."]}, "run_times": ["melt and quench on a learned NEP in LAMMPS, and an anneal on PET-MAD-S 1.6, 6 runs (100 atoms): 850 to 1,351 s each on 4 vCPUs (AMD EPYC, Intel Xeon).", "r²SCAN+rVV10 relaxation in our DFT code, 6 runs (100 atoms): 60 to 116 s each on 8 vCPUs (AMD EPYC).", "r²SCAN optical spectrum and HSE06 levels in our DFT code, 6 runs (100 atoms): 111 to 151 s each on 16 vCPUs (AMD EPYC)."]}